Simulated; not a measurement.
{"series": "Interstitial S at the dislocations of Si", "what_changes": "the dislocation", "about": "These values are gathered from the members' own records, and the series may have further members that aren't given here. A pair of members is compared in the methods that have both. The methods disagree on it if two put it in opposite orders, each by more than any stated margin, and it's otherwise too close to tell if one is within that margin. Signs are counted likewise. A percentage is null where the mean size is within the margin. Agreement between methods doesn't show that they're right.", "quantities": [{"quantity": "the binding energy at the best place found, with the Fermi level at mid-gap unless a note says otherwise, in eV (positive for attraction)", "methods_and_checks": ["Plane-wave PAW DFT, on periodic arrays of dislocations 1 to 4 nm apart. r²SCAN relaxed the structures, and the other methods are single points. This kind of calculation missed its small check against measurements. In Si, r²SCAN binds neutral O 44% and neutral B 90% more strongly than measured, and neutral Au 53% more weakly, though measurements average over sites. A weaker check of sites, mostly against images of nitride alloys, passed with 9 of 10: in eight cases in GaN, AlN and diamond (four from one experiment) r²SCAN puts the solute on the observed side of the core, as its size alone would, and in GaN it picks the dislocation that gathers more Al, but not the one that gathers more Mg. Binding energies in other hosts, and the charge levels, are unchecked."], "members": [{"member": "30° Shockley partial", "r²SCAN": 1.82, "HSE06": 1.8, "dielectric-dependent r²SCAN hybrid": 1.86}, {"member": "90° Shockley partial (double period)", "r²SCAN": 1.89, "HSE06": 1.87, "dielectric-dependent r²SCAN hybrid": 1.94}, {"member": "90° Shockley partial (single period)", "note": "Its record lists doubts.", "r²SCAN": 1.93, "HSE06": 1.92, "dielectric-dependent r²SCAN hybrid": 1.98}, {"member": "Frank partial of interstitial type", "r²SCAN": 2.22, "HSE06": 2.22, "dielectric-dependent r²SCAN hybrid": 2.28}, {"member": "Frank partial of vacancy type", "r²SCAN": 2.29, "HSE06": 2.28, "dielectric-dependent r²SCAN hybrid": 2.34}, {"member": "perfect 60° dislocation (glide set)", "note": "In r²SCAN the clean cell would itself take up charge at that Fermi level, so the neutral line isn't the true reference there.", "r²SCAN": 2.73, "HSE06": 2.67, "dielectric-dependent r²SCAN hybrid": 2.78}, {"member": "Lomer edge dislocation", "note": "Its record lists doubts.", "r²SCAN": 2.86, "HSE06": 2.8, "dielectric-dependent r²SCAN hybrid": 2.92}, {"member": "perfect screw dislocation (glide set)", "r²SCAN": 2.94, "HSE06": 2.91, "dielectric-dependent r²SCAN hybrid": 3.01}], "agreement": {"margin": 0.03, "all methods": {"on_each_member's_sign": {"agree": 8, "disagree": 0}, "on_each_pair's_order": {"agree": 28, "disagree": 0}}, "HSE06 against r²SCAN": {"on_each_member's_sign": {"agree": 8, "disagree": 0}, "on_each_pair's_order": {"agree": 28, "disagree": 0}, "mean_difference": -0.0262, "mean_absolute_difference_as_percent_of_the_mean_size": 1.1, "mean_absolute_difference_in_changes_between_members_as_percent_of_their_mean_size": 4.8}, "dielectric-dependent r²SCAN hybrid against r²SCAN": {"on_each_member's_sign": {"agree": 8, "disagree": 0}, "on_each_pair's_order": {"agree": 28, "disagree": 0}, "mean_difference": 0.0537, "mean_absolute_difference_as_percent_of_the_mean_size": 2.3, "mean_absolute_difference_in_changes_between_members_as_percent_of_their_mean_size": 1.9}}}]}